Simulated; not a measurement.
{"material": "Pm-3m Sc₃InN(100) on P4/mbm Hf₃Si₂(100)", "family": "joints between two conductors", "design": {"substrate": "Hf3Si2", "film": "Sc3InN", "fit": 1}, "method": "One abrupt interface between two stoichiometric slabs in vacuum, at 0 K, with the film strained to the substrate. Indices are on the axes of each space group's standard setting. Each crystal was relaxed beforehand in r²SCAN+rVV10 in VASP. The learned potential PET-MAD ranked its faces and endings, and with D3 chose the arrangement, and but for magnetic metals and some other magnets set the film's thinning and inner displacements and each slab's far face, which DFT holds as they are. r²SCAN+rVV10 in our DFT code (PAW, 480 eV, dipole correction) relaxed up to 6 Å on each side of the interface, and the same atoms of each slab alone, for up to three pairs of endings. The values are those of the pair with the highest work of separation less the cost of its two cuts, which is the potential's less what the bare slabs gain in DFT.", "check_against_measurements": {"summary": "The works were compared with published values for 30 pairs. The 6 pairs of solid elements, whose values rest on estimated surface energies, were 0.27 J/m² off (root mean square), but the 24 of a metal on a carbide, nitride or boride, mostly measured as liquid drops and then raised by 28% (the median by which the solid metals' calculated surface energies exceed their liquids' measured surface tensions), were 1.3 J/m² too high on average, and their differences hardly beat predicting none (1.15 against 1.26 J/m²). The work functions of 41 faces, nearly all of elements, were 0.31 eV off, and 0.11 eV too low on average. Works between other compounds, and the distance, are unchecked. About a fifth of the library was added after this comparison: most of its magnets, ordered alloys and semimetals, every crystal of over 24 atoms, and those with Pr, Nd or a noble gas.", "properties": {"work of separation": {"bar": "missed, with an error in a change of 1.18 J/m², against a bar of 0.45 and 1.44 for predicting no change", "least_change_taken_as_resolved": "1.45 J/m²"}, "contact potential": {"bar": "missed, with an error in a change of 0.41 eV, against a bar of 0.30 and 0.82 for predicting no change", "least_change_taken_as_resolved": "0.45 eV"}}}, "warnings": ["Nothing tests how far the two crystals would react in time, or whether this interface could be grown. Other faces, endings or oxygen contents can give very different values."], "substrate": {"formula": "Hf3Si2", "space_group": "P4/mbm", "lattice_lengths_A": [6.986, 6.986, 3.644], "face": "(100)", "cells_in_the_ending": 1, "outer_planes_before_relaxing": "Hf, Si at 0.3 Å, Hf at 1.2 Å, Si at 2.1 Å", "on_the_relaxed_bare_face": "each element's outermost atom lies at a depth of 0.0 Å for Hf and 0.3 Å for Si", "bare_work_function_eV": 3.92}, "film": {"formula": "Sc3InN", "space_group": "Pm-3m", "lattice_lengths_A": [4.453, 4.453, 4.453], "face": "(100)", "cells_in_the_ending": 1, "outer_planes_before_relaxing": "Sc₂N, ScIn at 2.2 Å", "on_the_relaxed_bare_face": "each element's outermost atom lies at a depth of 0.0 Å for Sc, 0.1 Å for N and 2.3 Å for In", "note": "The lattice lengths are the unstrained crystal's, and the bare levels the strained film's.", "bare_work_function_eV": 3.4}, "fit": "5 cells of Sc₃InN(100) on 4 of Hf₃Si₂(100), with [02-1] along [01-2], in 101.8 Å² and 155 atoms; the film is strained by +3.5% and −0.8% in the plane and −0.6% along its normal", "values": {"work_of_separation_J_per_m2": 2.92, "shortest_distance_across_A": 2.21, "contact_potential_eV": -0.52}, "standard_errors": {"work_of_separation_J_per_m2": 0.09, "contact_potential_eV": 0.23, "shortest_distance_across_A": 0.04}, "definitions": {"work_of_separation_J_per_m2": "The energy to part the interface into two relaxed slabs, with the film still strained.", "shortest_distance_across_A": "The shortest distance between an atom of the substrate and one of the film.", "contact_potential_eV": "The film's work function less the substrate's, on the bare faces that join.", "standard_errors": "Rough allowances for tied endings, a field in a slab, charge in r²SCAN's bands or a semimetal's gap on the k-mesh. They aren't statistical, and leave out the method's own error."}, "search": ["the learned potential PET-MAD, with D3's dispersion, relaxed 48 placings of 6 pairs of endings, and has a work of separation of 3.11 J/m² for this one", "Hf₃Si₂ ends, before relaxing and in one cell of its face, in Hf, Si at 0.3 Å, Hf at 1.2 Å, Si at 2.1 Å", "Sc₃InN ends, before relaxing and in one cell of its face, in Sc₂N, ScIn at 2.2 Å"], "other_endings": ["in the same DFT with Hf₃Si₂ ending in Hf, Si at 0.9 Å, Hf at 1.2 Å, Hf at 2.3 Å, which ranks 0.05 J/m² behind: contact potential −0.06 eV and work of separation 2.73 J/m², with a bare work function of 3.46 eV for Hf₃Si₂ and N–Hf nearest across (its joined cell's furthest atom, of Hf, moved 0.59 Å)", "in the same DFT with Hf₃Si₂ ending in Si, Hf at 0.3 Å, Hf at 1.4 Å, Si at 1.8 Å, which ranks 0.26 J/m² behind: contact potential −0.78 eV and work of separation 2.51 J/m², with a bare work function of 4.18 eV for Hf₃Si₂ and N–Si nearest across (its joined cell's furthest atom, of Sc, moved 0.61 Å)", "another pair of endings ties with the first, in this ranking or in the potential's alone, so its values could have come first"], "bonding": "shortest distance across 2.21 Å (N–Hf, the film's atom first); contacts within 1.17 times their covalent radii and 0.7 Å of both atoms' shortest: N–Hf 3.9 per nm² at 2.21–2.87 Å, Sc–Si 9.8 per nm² at 2.63–3.26 Å, Sc–Hf 14.7 per nm² at 2.90–3.66 Å", "structure": {"cell_A": [[7.289, 6.986, 0.0], [-7.289, 6.986, 0.0], [0.0, 0.0, 40.32]], "symbols": "Hf Si Hf Si Hf Hf Si Hf Si Hf Hf Si Hf Si Hf Hf Si Hf Si Hf Hf Si Hf Si Hf Hf Si Hf Si Hf Hf Si Hf Si Hf Hf Si Hf Si Hf Hf Si Hf Si Hf Hf Si Hf Si Hf Hf Si Hf Si Hf Hf Si Hf Si Hf Hf Si Hf Si Hf Hf Si Hf Si Hf Hf Si Hf Si Hf Hf Si Hf Si Hf Sc In Sc Sc N Sc In Sc Sc N Sc In Sc Sc N Sc In Sc Sc N Sc In Sc Sc N Sc In Sc Sc N Sc In Sc Sc N Sc In Sc Sc N Sc In Sc Sc N Sc In Sc Sc N Sc In Sc Sc N Sc In Sc Sc N Sc In Sc Sc N Sc In Sc Sc N Sc In Sc Sc N", "substrate_atoms": 80, "positions_from_the_learned_potential_A": [[-1.83, 8.17, 7.34], [3.64, 6.17, 7.58], [-3.65, 10.48, 8.35], [-3.65, 7.86, 9.3], [5.47, 5.8, 9.65], [-1.82, 9.29, 10.66], [3.64, 4.35, 11.02], [-3.65, 6.99, 11.9], [-3.64, 9.62, 12.74], [-1.82, 11.69, 13.09], [-1.82, 8.2, 14.16], [3.64, 6.12, 14.51], [3.62, 3.49, 15.34], [-3.64, 7.84, 16.24], [5.44, 5.77, 16.53], [-1.79, 9.28, 17.55], [3.63, 4.36, 17.89], [-3.41, 6.99, 19.03], [-3.66, 9.58, 19.56], [-1.77, 11.54, 19.77], [-5.47, 8.17, 7.34], [-0.0, 6.17, 7.58], [-0.0, 3.49, 8.35], [-0.0, 0.88, 9.3], [1.82, 5.8, 9.65], [1.82, 2.3, 10.66], [-0.0, 4.35, 11.02], [7.28, 6.99, 11.9], [-0.0, 2.63, 12.74], [1.82, 4.7, 13.09], [-5.47, 8.2, 14.16], [0.0, 6.12, 14.51], [-0.01, 3.49, 15.36], [-0.04, 0.87, 16.22], [1.83, 5.8, 16.59], [1.8, 2.23, 17.65], [0.03, 4.33, 17.92], [7.05, 6.98, 18.81], [-0.03, 2.46, 19.83], [1.82, 4.63, 19.86], [1.82, 8.17, 7.34], [-0.0, 13.16, 7.58], [-0.0, 10.48, 8.35], [-0.0, 7.86, 9.3], [-5.47, 5.8, 9.65], [1.82, 9.29, 10.66], [-0.0, 11.34, 11.02], [-0.0, 6.99, 11.9], [0.0, 9.62, 12.74], [1.82, 11.69, 13.09], [1.82, 8.2, 14.16], [-0.0, 13.11, 14.51], [0.03, 10.47, 15.32], [0.02, 7.83, 16.23], [-5.46, 5.82, 16.57], [1.85, 9.26, 17.63], [0.03, 11.33, 17.84], [-0.03, 6.97, 18.92], [0.1, 9.66, 19.64], [1.63, 12.02, 19.9], [5.46, 8.17, 7.34], [-3.65, 6.17, 7.58], [3.64, 10.48, 8.35], [3.64, 7.86, 9.3], [-1.82, 5.8, 9.65], [-1.82, 2.3, 10.66], [-3.65, 4.35, 11.02], [3.64, 6.99, 11.9], [3.64, 9.62, 12.74], [-1.82, 4.7, 13.09], [5.47, 8.2, 14.16], [-3.64, 6.12, 14.51], [3.64, 10.48, 15.38], [3.66, 7.83, 16.28], [-1.81, 5.79, 16.58], [-1.87, 2.32, 17.69], [-3.68, 4.41, 17.99], [3.86, 6.99, 19.34], [3.39, 9.81, 19.82], [-1.73, 4.62, 19.92], [-1.64, 4.4, 32.98], [-3.09, 7.19, 32.89], [-0.9, 6.49, 30.83], [-3.82, 5.1, 30.83], [-1.63, 4.4, 30.83], [-1.63, 4.4, 28.63], [-3.09, 7.2, 28.59], [-0.91, 6.5, 26.43], [-3.82, 5.1, 26.43], [-1.63, 4.4, 26.43], [-1.7, 4.37, 24.25], [-3.06, 7.23, 24.22], [-0.78, 6.47, 22.07], [-3.78, 5.17, 22.12], [-1.69, 4.43, 22.12], [2.74, 3.0, 32.98], [1.28, 5.8, 32.89], [3.47, 5.1, 30.83], [0.55, 3.7, 30.83], [2.74, 3.0, 30.83], [2.74, 3.01, 28.63], [1.28, 5.8, 28.59], [3.47, 5.1, 26.43], [0.55, 3.7, 26.43], [2.74, 3.0, 26.43], [2.76, 2.9, 24.18], [1.31, 5.82, 24.29], [3.58, 5.1, 22.1], [0.43, 3.69, 22.25], [2.48, 3.19, 22.12], [4.2, 7.19, 32.98], [2.74, 9.99, 32.89], [-2.36, 2.3, 30.83], [2.01, 7.89, 30.83], [4.2, 7.19, 30.83], [4.2, 7.2, 28.63], [2.74, 9.99, 28.59], [-2.36, 2.31, 26.43], [2.01, 7.9, 26.43], [4.2, 7.2, 26.43], [4.19, 7.26, 24.15], [2.74, 9.97, 24.21], [-2.25, 2.22, 21.76], [2.02, 7.93, 21.65], [4.2, 7.22, 21.98], [-6.01, 5.8, 32.98], [-0.18, 1.61, 32.89], [-5.28, 7.89, 30.83], [6.38, 6.5, 30.83], [-6.01, 5.79, 30.83], [-6.01, 5.8, 28.63], [-0.18, 1.61, 28.59], [-5.28, 7.89, 26.43], [6.38, 6.5, 26.43], [-6.01, 5.8, 26.43], [-5.98, 5.92, 24.16], [-0.22, 1.57, 24.24], [-5.34, 8.04, 21.37], [6.44, 6.5, 21.83], [-5.93, 5.71, 22.03], [-0.18, 8.59, 32.98], [-1.64, 11.39, 32.89], [0.55, 10.69, 30.83], [-2.36, 9.29, 30.83], [-0.18, 8.59, 30.83], [-0.18, 8.59, 28.63], [-1.63, 11.39, 28.59], [0.55, 10.69, 26.43], [-2.36, 9.29, 26.43], [-0.18, 8.59, 26.43], [-0.14, 8.55, 24.28], [-1.64, 11.39, 24.27], [0.42, 10.66, 22.22], [-2.19, 9.12, 21.68], [-0.11, 8.5, 22.18]], "relaxed_positions_A": [[-1.83, 8.17, 7.34], [3.64, 6.17, 7.58], [-3.65, 10.48, 8.35], [-3.65, 7.86, 9.3], [5.47, 5.8, 9.65], [-1.82, 9.29, 10.66], [3.64, 4.35, 11.02], [-3.65, 6.99, 11.9], [-3.64, 9.62, 12.74], [-1.82, 11.69, 13.09], [-1.82, 8.2, 14.16], [3.64, 6.12, 14.51], [3.62, 3.5, 15.36], [-3.64, 7.85, 16.26], [5.46, 5.78, 16.55], [-1.8, 9.28, 17.59], [3.64, 4.36, 17.93], [-3.42, 7.0, 19.04], [-3.66, 9.59, 19.61], [-1.78, 11.53, 19.81], [-5.47, 8.17, 7.34], [-0.0, 6.17, 7.58], [-0.0, 3.49, 8.35], [-0.0, 0.88, 9.3], [1.82, 5.8, 9.65], [1.82, 2.3, 10.66], [-0.0, 4.35, 11.02], [7.28, 6.99, 11.9], [0.0, 2.63, 12.74], [1.82, 4.7, 13.09], [-5.47, 8.2, 14.16], [0.0, 6.12, 14.51], [-0.0, 3.49, 15.37], [-0.03, 0.87, 16.24], [1.82, 5.8, 16.59], [1.8, 2.26, 17.66], [0.01, 4.34, 17.96], [7.07, 6.97, 18.84], [-0.04, 2.5, 19.82], [1.82, 4.64, 19.86], [1.82, 8.17, 7.34], [-0.0, 13.16, 7.58], [-0.0, 10.48, 8.35], [-0.0, 7.86, 9.3], [-5.47, 5.8, 9.65], [1.82, 9.29, 10.66], [-0.0, 11.34, 11.02], [-0.0, 6.99, 11.9], [0.0, 9.62, 12.74], [1.82, 11.69, 13.09], [1.82, 8.2, 14.16], [0.0, 13.11, 14.51], [0.04, 10.48, 15.34], [0.03, 7.84, 16.25], [-5.45, 5.82, 16.57], [1.85, 9.28, 17.66], [0.02, 11.35, 17.88], [-0.03, 6.95, 18.91], [0.1, 9.69, 19.65], [1.65, 12.02, 19.92], [5.46, 8.17, 7.34], [-3.65, 6.17, 7.58], [3.64, 10.48, 8.35], [3.64, 7.86, 9.3], [-1.82, 5.8, 9.65], [-1.82, 2.3, 10.66], [-3.65, 4.35, 11.02], [3.64, 6.99, 11.9], [3.64, 9.62, 12.74], [-1.82, 4.7, 13.09], [5.47, 8.2, 14.16], [-3.64, 6.12, 14.51], [3.63, 10.48, 15.39], [3.65, 7.83, 16.29], [-1.81, 5.8, 16.59], [-1.87, 2.32, 17.71], [-3.66, 4.42, 18.0], [3.8, 6.98, 19.25], [3.38, 9.8, 19.85], [-1.75, 4.62, 19.96], [-1.64, 4.38, 33.04], [-3.1, 7.18, 32.95], [-0.91, 6.48, 30.89], [-3.83, 5.08, 30.9], [-1.64, 4.38, 30.89], [-1.64, 4.39, 28.69], [-3.1, 7.18, 28.65], [-0.91, 6.48, 26.49], [-3.83, 5.09, 26.49], [-1.64, 4.39, 26.49], [-1.69, 4.36, 24.3], [-3.09, 7.21, 24.27], [-0.8, 6.47, 22.13], [-3.8, 5.09, 22.18], [-1.69, 4.43, 22.17], [2.73, 2.99, 33.04], [1.27, 5.78, 32.95], [3.46, 5.08, 30.89], [0.55, 3.69, 30.9], [2.73, 2.98, 30.89], [2.73, 2.99, 28.69], [1.28, 5.78, 28.65], [3.46, 5.08, 26.49], [0.55, 3.69, 26.49], [2.73, 2.99, 26.49], [2.74, 2.9, 24.24], [1.31, 5.8, 24.32], [3.58, 5.08, 22.12], [0.44, 3.68, 22.25], [2.48, 3.16, 22.18], [4.19, 7.18, 33.04], [2.73, 9.97, 32.95], [-2.37, 2.29, 30.89], [2.01, 7.88, 30.9], [4.19, 7.18, 30.89], [4.19, 7.18, 28.69], [2.73, 9.97, 28.65], [-2.37, 2.29, 26.49], [2.0, 7.88, 26.49], [4.19, 7.18, 26.49], [4.2, 7.24, 24.24], [2.73, 9.95, 24.29], [-2.25, 2.2, 21.78], [2.06, 7.92, 21.76], [4.19, 7.19, 22.09], [-6.01, 5.78, 33.04], [-0.18, 1.59, 32.95], [-5.28, 7.88, 30.89], [6.38, 6.48, 30.9], [-6.01, 5.78, 30.89], [-6.01, 5.78, 28.69], [-0.18, 1.59, 28.65], [-5.28, 7.88, 26.49], [6.38, 6.48, 26.49], [-6.01, 5.78, 26.49], [-5.99, 5.88, 24.24], [-0.21, 1.57, 24.3], [-5.34, 8.0, 21.43], [6.44, 6.48, 21.9], [-5.93, 5.69, 22.08], [-0.18, 8.58, 33.04], [-1.64, 11.37, 32.95], [0.55, 10.67, 30.89], [-2.37, 9.27, 30.9], [-0.18, 8.57, 30.89], [-0.18, 8.58, 28.69], [-1.64, 11.37, 28.65], [0.55, 10.67, 26.49], [-2.37, 9.28, 26.49], [-0.18, 8.58, 26.49], [-0.16, 8.54, 24.31], [-1.65, 11.37, 24.33], [0.42, 10.65, 22.24], [-2.23, 9.14, 21.79], [-0.12, 8.5, 22.18]], "largest_force_eV_per_A": 0.053}, "run_times": ["structure search with the learned potential PET-MAD and D3 (155 atoms): 386 s on 16 vCPUs (AMD EPYC).", "r²SCAN+rVV10 relaxation of a slab in our DFT code, 7 runs (75 to 155 atoms): 29 to 618 s each on 16 vCPUs (AMD EPYC).", "r²SCAN+rVV10 single point of a slab in our DFT code, 3 runs (155 atoms): 267 to 312 s each on 60 vCPUs (AMD EPYC).", "r²SCAN+rVV10 single point of a slab in our DFT code, 4 runs (75 to 80 atoms): 66 to 173 s each on 16 vCPUs (AMD EPYC, Intel Xeon)."]}